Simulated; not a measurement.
{"formula": "PdP2O6", "space_group": "C2/c", "property": "orbital make-up of the electronic states", "method": {"name": "r²SCAN, with Löwdin's projections of the states", "program": "our DFT code", "known_error": "In our tests on 61 crystals, our DFT code and VASP agreed within 0.05 eV on a centre and 1 point on a share nine times in ten, but another choice of orbitals often changes a share by 10 to 60% of itself, and typically moves a centre by 0.1 eV, or by 0.3 for an early metal's d and 0.7 for a metal's p."}, "notes": ["Our DFT code projects the states on free atoms' orbitals, made orthogonal by Löwdin's method, and our own script averages over energy, so counts and shares are approximate.", "A shell's centre is the mean energy of the middle 80% of its filled states, over all its element's atoms, and its marks are the means around their 10% and 90% points. Its count includes its share of the bonds, so a formally empty shell has one too.", "Energies are from the valence-band top, and states are counted down to −12 eV. A shell may have gaps between its marks, so its centre is a mean and needn't be a level. Weight in a distant band can pull a mark far out, and the centre too.", "The shares of the highest filled and the lowest empty state are means over any states that are degenerate with them. Those within 0.3 eV can differ, since a flatter band nearby can outweigh that state.", "The rest of the states lies in shells that aren't named, such as most elements' outer s, or in no orbital, as between the atoms. Most metals' empty p shells aren't projected on, so their neighbours' counts and shares take in part of that weight.", "The remaining notes are on the crystal's structure and ground state.", "In our tests on compounds of Rh, Ir, Pd, Pt or Au with oxygen or a halogen, the gap in r²SCAN was typically 30 to 50% narrower than HSE06's, which may itself be too wide."], "caution": "Some of these results are doubtful; see the notes after them.", "structure": {"cell": {"a": 8.902, "b": 12.071, "c": 4.596, "beta": 96.81}, "sites": [["Pd", "4e", 0, 0.2265, 0.25], ["P", "8f", 0.2315, 0.4235, 0.4433], ["O", "8f", 0.1053, 0.107, 0.4964], ["O", "8f", 0.1127, 0.3419, 0.5023], ["O", "8f", 0.1995, 0.4648, 0.1139]], "relaxed_in": "r²SCAN", "starting_structure": "a calculated one from the Alexandria database"}, "values": {"filled_shells": {"Pd 4d": {"electrons_per_atom": 8.5, "centre_eV": -1.15, "lower_mark_eV": -5.4, "upper_mark_eV": -0.1}, "P 3p": {"electrons_per_atom": 1.1, "centre_eV": -6.8, "lower_mark_eV": -10.5, "upper_mark_eV": -2.8}, "O 2p": {"electrons_per_atom": 4.8, "centre_eV": -4.4, "lower_mark_eV": -8.1, "upper_mark_eV": -1.7}}, "shares_within_0.3_eV_of_the_valence_band_top_percent": {"Pd 4d": 72, "O 2p": 23, "P 3p": 1, "the rest": 5}, "shares_within_0.3_eV_of_the_conduction_band_bottom_percent": {"Pd 4d": 57, "O 2p": 27, "P 3p": 4, "the rest": 12}, "shares_of_the_highest_filled_state_percent": {"Pd 4d": 63, "O 2p": 33, "the rest": 4}, "shares_of_the_lowest_empty_state_percent": {"Pd 4d": 59, "O 2p": 21, "P 3p": 7, "the rest": 13}}, "ground_state": {"method": "r²SCAN", "program": "our DFT code", "energy_above_hull_meV_per_atom": 29, "magnetic_order": "none"}, "notes_on_the_results": {"notes": ["What a shell has below the lowest energy that is counted, as in the 2s bands of N, O and F, is left out, so its count can be short. That limit may run through a band here, so the marks and centres of P 3p may depend on it.", "The remaining notes are on the crystal's structure and ground state.", "The crystal lies 29 meV per atom above another structure of this formula, a measured one (COD 1530535) in space group Pmna."]}, "run_times": {"this_property": ["Our DFT code, r²SCAN single point with density of states (18 atoms, 96 k-points, 768-point k-mesh for the density of states): 26 s on 16 vCPUs (AMD EPYC)."]}}